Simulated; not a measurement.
{"formula": "Ba3Sn2As4", "space_group": "P2_1/c", "property": "orbital make-up of the electronic states", "method": {"name": "r²SCAN+rVV10, with Löwdin's projections of the states", "program": "our DFT code", "known_error": "In our tests on 61 crystals, our DFT code and VASP agreed within 0.05 eV on a centre and 1 point on a share nine times in ten, but another choice of orbitals often changes a share by 10 to 60% of itself, and typically moves a centre by 0.1 eV, or by 0.3 for an early metal's d and 0.7 for a metal's p."}, "notes": ["Our DFT code projects the states on free atoms' orbitals, made orthogonal by Löwdin's method, and our own script averages over energy, so counts and shares are approximate.", "A shell's centre is the mean energy of the middle 80% of its filled states, over all its element's atoms, and its marks are the means around their 10% and 90% points. Its count includes its share of the bonds, so a formally empty shell has one too.", "Energies are from the valence-band top, and states are counted down to −17 eV. A shell may have gaps between its marks, so its centre is a mean and needn't be a level. Weight in a distant band can pull a mark far out, and the centre too.", "The shares of the highest filled and the lowest empty state are means over any states that are degenerate with them. Those within 0.3 eV can differ, since a flatter band nearby can outweigh that state.", "The rest of the states lies in shells that aren't named, such as most elements' outer s, or in no orbital, as between the atoms. Most metals' empty p shells aren't projected on, so their neighbours' counts and shares take in part of that weight.", "The empty d shell of Ba is projected on for the shares, and not for the counts.", "The d shell of Ba is wide enough to take in part of the neighbours' states, so its weight in the filled states can be too high.", "These states are calculated without spin–orbit coupling, which would split Ba 5p and Sn 5p."], "caution": "The crystal's structure or ground state is in some doubt; see the notes after the results.", "values": {"filled_shells": {"Ba 5p": {"electrons_per_atom": 6.0, "centre_eV": -13.09, "lower_mark_eV": -13.4, "upper_mark_eV": -12.4}, "Sn 5s": {"electrons_per_atom": 1.3, "centre_eV": -7.6, "lower_mark_eV": -11.2, "upper_mark_eV": -4.7}, "Sn 5p": {"electrons_per_atom": 2.4, "centre_eV": null, "lower_mark_eV": null, "upper_mark_eV": -1.4}, "As 4s": {"electrons_per_atom": 1.7, "centre_eV": -9.8, "lower_mark_eV": -11.7, "upper_mark_eV": -6.1}, "As 4p": {"electrons_per_atom": 4.4, "centre_eV": -1.57, "lower_mark_eV": -4.4, "upper_mark_eV": -0.4}}, "shares_within_0.3_eV_of_the_valence_band_top_percent": {"As 4p": 77, "Ba 5d": 12, "Sn 5p": 5, "Sn 5s": 2, "the rest": 4}, "shares_within_0.3_eV_of_the_conduction_band_bottom_percent": {"Ba 5d": 47, "As 4p": 22, "Sn 5s": 12, "Sn 5p": 10, "As 4s": 3, "the rest": 6}, "shares_of_the_highest_filled_state_percent": {"As 4p": 79, "Ba 5d": 9, "Sn 5p": 5, "Sn 5s": 3, "the rest": 3}, "shares_of_the_lowest_empty_state_percent": {"Ba 5d": 60, "As 4p": 20, "Sn 5p": 8, "Sn 5s": 8, "As 4s": 1, "the rest": 4}}, "structure": {"cell": {"a": 8.075, "b": 19.899, "c": 7.948, "beta": 112.35}, "sites": [["Ba", "4e", 0.2116, 0.1827, 0.0083], ["Ba", "4e", 0.2588, 0.0646, 0.5122], ["Ba", "4e", 0.2623, 0.5604, 0.5068], ["Sn", "4e", 0.2097, 0.6231, 0.0239], ["Sn", "4e", 0.3154, 0.7416, 0.8996], ["As", "4e", 0.0004, 0.5539, 0.7496], ["As", "4e", 0.0357, 0.6827, 0.2153], ["As", "4e", 0.4881, 0.1999, 0.7852], ["As", "4e", 0.4978, 0.5645, 0.246]], "relaxed_in": "r²SCAN+rVV10", "starting_structure": "a measured one from the Crystallography Open Database"}, "ground_state": {"method": "r²SCAN+rVV10", "program": "our DFT code", "energy_above_hull_meV_per_atom": 0, "magnetic_order": "none"}, "notes_on_the_results": {"notes": ["Part of Sn 5p lies far down, among the s bands, which pull its lower mark down to −10.2 eV, and can pull its centre too, which comes out at −3.78 eV, so neither is given as a value.", "The highest energy at which Ba 5p holds most of the states is −12.78 eV, and the next band begins 1.10 eV above that.", "The remaining notes are on the crystal's structure and ground state.", "Learned potentials relaxed some other structures of this formula and put them higher, and DFT didn't calculate them, so one may still be lower.", "At its size, the gap in r²SCAN+rVV10 is typically 20 to 40% too narrow, by our tests, and can be under half the real one."]}, "run_times": {"this_property": ["Our DFT code, r²SCAN+rVV10 single point with density of states, 2 runs (36 atoms, 48 k-points, 192-point k-mesh for the density of states): 6.6 to 7.3 min each on 16 vCPUs (AMD EPYC).", "Of these, the runs added for the analysis of the shells (methods run: r²SCAN+rVV10) used 1.8 vCPU-hours.", "Of these, the runs added for the analysis of the band edges (methods run: r²SCAN+rVV10) used 2.0 vCPU-hours.", "A calculation may also rest on runs that weren't added for it."]}}